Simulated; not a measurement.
{"film": "amorphous InGaZnO₄ of low density (5.53 g/cm³)", "defect": "one added H", "method": "Plane-wave PAW DFT in VASP 6.6.1, with the potentials In_d, Ga_d_GW, Zn, O and H, at 450 eV, in a periodic amorphous cell of about 72 metal atoms, made self-consistent at the one k-point (¼, ¼, ¼). Each run begins with a rough one in PBEsol, which in a charged cell gives a BRMIX warning, as it starts from neutral atoms. Every run is a single point at a structure that r²SCAN relaxed in our DFT code, in a cell that a learned potential had quenched. A defect's structure is a minimum from a search about one site. It needn't be the lowest there, nor its charge the stable one. The cell has one defect for about 100 O, and a uniform background cancels any charge. Its O are matched to the perfect film's by the least movement, which also names any vacant site, and a distance from the defect is from the nearest of that site and its H. r²SCAN and LAK are meta-GGAs, and HSE06 is a screened hybrid. A shift is a core electron's binding energy, as XPS sees it, less its element's mean in the perfect cell. An initial-state shift has no hole, and is that of the depth of r²SCAN's 1s level, for the metals too. A shift with the hole comes from the cost in total energy of taking an electron from one atom's O 1s, In 3d, Ga 2p or Zn 2p shell and out of the cell, while the valence electrons relax, without spin, and the atoms and the other core electrons are held. That cost less the 1s level's depth is set against its mean over eight O, or two atoms of that metal, drawn at random from the perfect cell, and the difference is added to the initial-state shift. A defect's cell is aligned with the perfect one on the levels of the half of the atoms that lie furthest from the defect. The atoms described are any hydroxyl's O, the nearest metal to any H on metal and, where electrons are trapped, the nearby metal or pair of metals whose spheres gain most s electrons in r²SCAN. Beside an H, those must also match the metals that hold the electrons in our DFT code. If that leaves no O or no metal, the most changed one is added, which is that within 4 Å whose 1s level the defect moves most, up or down. In, Ga and Zn count as bonded to O within 2.65, 2.35 and 2.5 Å, and to H within 2.45, 2.2 and 2.25, and H to O within 1.3.", "film's_making": "The film is modelled by 8 cubic, periodic and stoichiometric cells of 168 atoms, with no surface and no hydrogen of their own. A learned potential cooled each from a melt, at 10 K/ps from 1,900 to 700 K, in a swollen box that it then released, which left it less dense, with wider voids. r²SCAN relaxed the cells to zero pressure, though a cube keeps a shear stress of about 1 GPa, and aged them: it put a vacancy (neutral, and +2) or a proton at each O, or a hydride beside each metal atom, relaxed, undid that and relaxed again, and kept any form that was over 0.04 eV lower with no O–O or metal–metal bond. A wider search can still find lower ones. A sputtered or ALD film isn't made so, and its structure may differ.", "known_errors": "An initial-state shift can have the wrong sign beside a defect: in our first 450 or so defects, r²SCAN's hole added 0.4 to 1.0 eV at a hydroxyl, and took 0.3 to 1.0 eV from a metal with trapped electrons, 0.2 ± 0.1 from a hydride's metal and 0.1 ± 0.2 from an O beside a vacancy. Beside a charged defect that was alone, with no free carriers, the shifts would be roughly 0.2 eV higher for each positive charge and lower for each negative one, which can be 100% of them, and that isn't added. The few drawn atoms leave the zero of the shifts with a hole unsure by about 0.04 eV, or 8% of a shift of 0.5 eV. In five defects' cells, a cutoff of 600 eV or four k-points moved r²SCAN's shifts by at most 0.01 eV, or 2% of their mean size. Between gases, such shifts were within about 5% of those of PySCF with all electrons, though each metal had only two or three gases. No larger cell was tried, and no second code has repeated a film.", "lab_check": "Against hydroxyls' measured O 1s shifts in eight crystalline hydroxides and oxyhydroxides, r²SCAN's were 14% (0.16 eV) off on average, mostly too small, which passes our bar of 25%. LAK's and HSE06's were 12% off. In amorphous InGaZnO₄, ZnGa₂O₄ and ZnAl₂O₄, seven separations of O 1s from a metal's line, less the same in that metal's own oxide, were 92% (0.23 eV) off in r²SCAN, which misses that bar, though the sources themselves scatter by 0.1 to 0.3 eV. The shifts of metal–metal bonds in GaSe and InSe had the right sign and were 33% too small, but are too few for a test. No shift at a vacancy or a hydride was checked.", "series": "XPS shifts: added H atoms in amorphous InGaZnO₄ of low density (5.53 g/cm³)", "cell": {"name": "cell 6, site 164", "atoms_with_no_defect": "In24 Ga24 Zn24 O96", "side_Å": 13.27, "film's_density_g/cm³": 5.53}, "charge": "+1", "hydrogen_is": "a hydroxyl", "atoms_within_4_Å_of_the_defect_or_described_below,_by_their_numbers_in_this_cell,_xyz_in_Å": "H 168: 0.00 0.00 0.00; O 153: 0.76 0.39 0.55; O 80: -0.88 -0.52 -1.16; Zn 48: 0.60 2.19 -0.26; Ga 45: 0.55 -1.29 -2.08; In 17: 0.49 -0.32 2.56; Zn 69: -2.30 -1.58 -0.35; In 13: 2.48 -1.40 0.37; O 87: 0.97 -2.15 1.76; Zn 63: -1.56 0.91 -2.36; O 166: -0.48 2.46 -1.90; O 129: -1.50 0.05 2.80; O 100: 1.61 -2.49 -1.17; O 140: 1.62 -0.07 -2.90; O 164: -2.02 -2.49 1.37; O 122: 2.53 2.47 -0.63; Ga 43: -0.42 -3.35 1.43; O 103: 3.63 -0.02 -0.61; O 108: -3.68 -0.44 0.45; O 105: -0.25 3.68 0.66; O 150: 3.06 0.03 2.27; Zn 51: 3.04 1.06 -2.25", "atoms": [{"line": "O 1s of atom 153", "is": "a hydroxyl's O", "neighbours_(and_how_many_O_each_metal_has)": "Zn at 1.98 Å (4 O), In at 2.15 Å (5 O), In at 2.49 Å (6 O); H at 1.020 Å", "from_the_defect_Å": 1.02, "in_the_perfect_film": "Zn at 1.91 Å (4 O), In at 2.05 Å (4 O), In at 2.25 Å (6 O), In at 2.52 Å (6 O)", "moved_from_there_Å": 0.52, "initial-state_shift_in_r²SCAN_eV": 0.94, "of_which_the_change_from_the_perfect_film_eV": 1.2, "shift_with_the_hole_eV": {"r²SCAN": 1.27, "LAK": 1.39, "HSE06": 1.3}}, {"line": "In 3d of atom 17", "is": "the most changed metal within 4 Å", "neighbours": "O at 2.04, 2.05, 2.06, 2.15 and 2.62 Å; nearest metal In at 3.15 Å", "from_the_defect_Å": 2.63, "in_the_perfect_film": "O at 2.03, 2.05, 2.08 and 2.08 Å; nearest metal In at 3.08 Å", "moved_from_there_Å": 0.2, "initial-state_shift_in_r²SCAN_eV": 0.56, "of_which_the_change_from_the_perfect_film_eV": 0.42, "shift_with_the_hole_eV": {"r²SCAN": 0.63, "LAK": 0.61, "HSE06": 0.67}}], "other_atoms_within_4_Å": {"columns": "the atom (and its neighbours), its distance from the defect in Å, its initial-state shift in r²SCAN, and the change in that from the perfect film, in eV", "rows": ["O 80 (GaZn2) 1.55 0.35 0.48", "Zn 48 (4 O) 2.29 0.29 0.22", "Ga 45 (4 O) 2.50 -0.12 0.18", "Zn 69 (4 O) 2.81 -0.09 0.12", "In 13 (6 O) 2.87 0.23 0.39", "O 87 (In2Ga) 2.95 0.44 0.26", "Zn 63 (4 O) 2.97 0.04 0.16", "O 166 (In2Zn2) 3.15 0.00 0.07", "O 129 (In2Zn) 3.18 0.03 -0.05", "O 100 (InGa2) 3.18 0.49 0.18", "O 140 (GaZn2) 3.32 -0.39 0.13", "O 164 (InGaZn, was InGaZn2) 3.49 0.01 0.01", "O 122 (In2Zn2) 3.59 0.18 0.36", "Ga 43 (4 O) 3.67 0.08 0.06", "O 103 (In2GaZn) 3.68 -0.35 0.38", "O 108 (InGaZn) 3.73 -0.19 0.05", "O 105 (InGaZn2) 3.75 0.26 0.00", "O 150 (In3GaZn, was In2GaZn) 3.81 0.57 0.60", "Zn 51 (5 O) 3.93 -0.48 0.20"]}, "initial-state_shifts_in_r²SCAN_of_the_cell's_95_O_other_than_a_hydroxyl's": {"mean_change_from_the_perfect_film_of_the_12_within_4_Å_eV": 0.21, "greatest_eV": {"here": 0.86, "at_the_same_sites_in_the_perfect_film": 0.86}, "number_over_+0.8_eV": {"here": 2, "at_the_same_sites_in_the_perfect_film": 1}}, "rough_addition_to_the_shifts_beside_the_defect_if_it_were_alone,_with_no_background_or_free_carriers,_as_a_point_charge_in_the_film's_calculated_static_permittivity_eV": 0.23, "mean_seconds_for_one_hole_on_16_vCPUs,_with_the_last_two_starting_from_r²SCAN's_orbitals": {"the start in PBEsol": 234, "r²SCAN": 390, "LAK": 482, "HSE06": 2430}, "run_times": ["r²SCAN ground state, with core levels and field gradients, in VASP, 2 runs (168 to 169 atoms): 590 to 847 s each on 16 vCPUs (Intel Xeon).", "single points with a core hole in r²SCAN, then LAK, then HSE06, in VASP, 2 runs (169 atoms): 3,246 to 3,830 s each on 16 vCPUs (AMD EPYC, Intel Xeon).", "LAK ground state, with core levels and field gradients, in VASP (169 atoms): 982 s on 16 vCPUs (Intel Xeon).", "HSE06 ground state, with core levels and field gradients, in VASP (169 atoms): 2,759 s on 16 vCPUs (Intel Xeon)."]}